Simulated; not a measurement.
{"formula": "BiCuOSe", "space_group": "P4/nmm", "property": "an insulator's quasiparticle gap, as photoemission measures it", "method": {"name": "G₀W₀, starting from the crystal as relaxed in r²SCAN", "program": "dft", "settings": {"start": "r²SCAN"}, "as_run": ["G₀W₀ from r²SCAN, by the DFT code, on the structure that r²SCAN relaxed in the DFT code, with the screening's full dependence on frequency and without spin–orbit coupling or phonons."], "by_quantity": ["band gap, least direct gap: G₀W₀ from r²SCAN"], "in_general": "One step of many-body perturbation theory corrects a starting functional's band edges for screened exchange and correlation. Excitons, phonons and spin–orbit coupling, which usually lower absorption edges, are left out. Started from r²SCAN it averaged 0.1 eV above 24 simple solids' measured gaps, and started from HSE06 0.3, scattering by 0.2. Those tests extrapolated the basis, where this calculation takes the DFT code's correction for it, and their errors needn't hold where compact d or f levels form a band edge. The DFT code calculates the quasiparticle levels. Our own scripts extrapolate them in k-points, apply the DFT code's correction for the incomplete basis, interpolate the corrections onto the crystal's denser bands, and for heavy atoms may estimate spin–orbit coupling from its effect in r²SCAN."}, "notes": ["G₀W₀ from r²SCAN, by the DFT code, on the structure that r²SCAN relaxed in the DFT code, with the screening's full dependence on frequency and without spin–orbit coupling or phonons."], "caution": "Some of these results are doubtful; see the notes after them.", "values": {"band_gap_by_G₀W₀_from_r²SCAN_in_eV": 1.06, "least_direct_gap_by_G₀W₀_from_r²SCAN_in_eV": 1.13, "excess_of_the_least_direct_gap_over_the_band_gap_by_G₀W₀_from_r²SCAN_in_eV": 0.07}, "structure": {"origin_choice": 2, "cell": {"a": 3.916, "c": 9.035}, "sites": [["Bi", "2c", 0.25, 0.25, 0.3612], ["Cu", "2a", 0.75, 0.25, 0], ["O", "2b", 0.75, 0.25, 0.5], ["Se", "2c", 0.25, 0.25, 0.8276]], "relaxed_in": "r²SCAN", "starting_structure": "a calculated one from the Materials Project"}, "notes_on_the_results": {"notes": ["Band gap by G₀W₀: 1.06 eV, indirect, from a point near k = (0.19, 0.17, 0.01) to Z. The least direct gap is 1.13 eV, at Z. Here k is in the reciprocal axes of the conventional cell.", "In r²SCAN, G₀W₀'s two edge states lie 0.56 eV apart. With bare exact exchange in place of r²SCAN's exchange and correlation they would lie 8.2 eV apart, so screening takes back 7.2 eV. The quasiparticles' weights Z are 0.72 at the top and 0.80 at the bottom.", "Convergence: 128 k-points, with the screening and the empty bands cut off at 100 eV, give an unconverged 0.64 eV between the final edge states. Extrapolating the mesh, from 36 and 128 points, changes that by 0.00 eV. The DFT code's own correction for the incomplete basis, taken from two further runs on that finer mesh, one without it and one with it and with the program's own choice of bands and screening cutoff, changes those states' separation by +0.42 eV. An edge lies between the mesh's points, where the correction is interpolated. The numerical error is about ±0.25 eV, mostly from the basis. That error's share from the basis isn't measured for this crystal, but is taken as 40% of the correction, and at least 0.25 eV.", "The compact d levels of Cu converge very slowly with the basis in GW, so where they form a band edge, the gap rests on the DFT code's correction for that basis, and may be off by a few tenths of an eV. Spin–orbit coupling narrows r²SCAN's gap by 0.35 eV, and with its effect on each edge G₀W₀ would give about 0.70 eV."], "on_the_method": {"caveats": ["The compact d levels of Cu converge very slowly with the basis in GW, so where they form a band edge, the gap rests on the DFT code's correction for that basis, and may be off by a few tenths of an eV.", "An edge lies between the mesh's points, where the correction is interpolated. The numerical error is about ±0.25 eV, mostly from the basis. That error's share from the basis isn't measured for this crystal, but is taken as 40% of the correction, and at least 0.25 eV."], "uncertainty_of_the_calculation": {"band gap": "0.25 eV"}}}, "run_times": {"this_calculation": ["G₀W₀@r²SCAN quasiparticle energies with their ground state (8 atoms, 36 k-points, 371 bands, 100 eV screening cutoff): 25 s on 4 vCPUs (AMD EPYC).", "G₀W₀@r²SCAN quasiparticle energies with their ground state (8 atoms, 128 k-points, 371 bands, 100 eV screening cutoff): 20 s on 16 vCPUs (AMD EPYC).", "G₀W₀@r²SCAN quasiparticle energies without the basis correction, with their ground state (8 atoms, 128 k-points, 371 bands, 100 eV screening cutoff): 32 s on 16 vCPUs (AMD EPYC).", "G₀W₀@r²SCAN quasiparticle energies with the basis correction, with their ground state (8 atoms, 128 k-points, 256 bands, 100 eV screening cutoff): 35 s on 16 vCPUs (AMD EPYC).", "r²SCAN single point with band energies, 3 runs (8 atoms): from 6 s (192 k-points, bands at 25 k-points) to 9 s (192 k-points, bands at 1 k-point) on 4 vCPUs (AMD EPYC), summing to 22 s.", "r²SCAN+SOC single point with band energies (8 atoms, 100 k-points, with a search for the band edges over many further k-points): 18 s on 16 vCPUs (AMD EPYC).", "r²SCAN+SOC single point with band energies (8 atoms, 100 k-points, bands at 9 k-points): 13 s on 4 vCPUs (AMD EPYC).", "Together these used 32 vCPU-minutes."]}}